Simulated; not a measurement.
{"formula": "KCu2NbSe4", "space_group": "Ama2", "property": "point defect", "of": {"defect": "Cu on Nb's site"}, "method": {"name": "HSE06 supercell at one k-point, with the atoms held where r²SCAN+rVV10 left them after a search in PBEsol, and corrected for its size", "program": "VASP 6.6.1, with our DFT code for the band gap and the permittivities, and pydefect 0.10.1 for the correction"}, "notes": ["Charges from +2 to −4 were calculated, in a supercell of 48 atoms whose images lie 9.5 Å apart. There, at one mean-value k-point, away from Γ, VASP relaxed 27 defect structures with PBEsol, and then, with r²SCAN+rVV10, the best at each charge that the defect held. A relaxation stops, often at its first step in the second functional, once it is predicted to gain under 4 meV more in the first or 8 meV in the second, and that gain is counted. One that runs out of steps may have up to 50 meV left. The size correction (after Kumagai and Oba) uses a static permittivity of 8.4 to 14.1 by axis.", "Each charge's spin was chosen at a k-point that splits degenerate levels, and in PBEsol unless another came close there, so a higher one may be the true one. Only the nearest neighbours are listed, so longer bonds may be left out.", "The remaining notes are on the crystal's structure and ground state.", "r²SCAN+rVV10 puts Cu's and Ag's filled d levels too high, so such a compound's gap is typically 0.6 to 1.1 eV too narrow, and can close."], "caution": "Some of these results are doubtful; see the notes after them.", "structure": {"cell": {"a": 7.62, "b": 18.814, "c": 5.639}, "sites": [["K", "4b", 0.25, 0.1822, 0], ["Cu", "4a", 0, 0, 0.2634], ["Cu", "4b", 0.25, 0.3929, 0.2453], ["Nb", "4b", 0.25, 0.3895, 0.7454], ["Se", "4b", 0.25, 0.2868, 0.4904], ["Se", "4b", 0.25, 0.4972, 0.4972], ["Se", "8c", 0.0089, 0.1076, 0.4964]], "relaxed_in": "r²SCAN+rVV10", "starting_structure": "a measured one from the Crystallography Open Database"}, "values": {"host_band_gap_eV": 2.21, "stable_charges": [1, -1, -2, -3], "further_charges_may_be_stable": true, "transition_levels": [{"charges": "+1/-1", "above_valence_band_eV": 0.59, "below_conduction_band_eV": 1.62}, {"charges": "-1/-2", "above_valence_band_eV": 1.26, "below_conduction_band_eV": 0.96}, {"charges": "-2/-3", "above_valence_band_eV": 2.01, "below_conduction_band_eV": 0.21}]}, "ground_state": {"method": "r²SCAN+rVV10", "program": "our DFT code", "energy_above_hull_meV_per_atom": 0, "magnetic_order": "none"}, "notes_on_the_results": {"notes": ["VASP then ran HSE06 on eight of the defect's structures and on the perfect cell, with the atoms held. Those are the states that were stable in r²SCAN or might become so, with any other spin that lay lowest in PBEsol but that neither of the two could hold, and the hybrid hasn't tested any other charge. The valence-band top is the perfect cell's highest level, moved by r²SCAN's step from its k-point to the true top, and the gap of 2.2 eV is HSE06's by our DFT code.", "As the Fermi level rises through the gap, the defect's charge goes from +1 to −1, then −2, then −3. (+1/−1) lies 0.59 eV above the valence-band top and 1.62 eV below the conduction-band bottom. It takes more than one electron at once, but there the charge 0 lies 0.06 eV higher, so near that a negative U isn't shown. (−1/−2) lies 1.26 eV above the valence-band top and 0.96 eV below the conduction-band bottom. (−2/−3) lies 2.01 eV above the valence-band top and 0.21 eV below the conduction-band bottom.", "Counting from the valence-band top, the study from r²SCAN+rVV10's energies, in the same gap, has (+1/0) at 0.31 eV; (0/−1) at 0.80 eV; (−1/−2) at 1.38 eV; (−2/−3) at 2.03 eV.", "At a charge of −3, with one unpaired electron and 51% of the atoms' spin on one Cu and one Se, it has 4 Se at 2.43 to 2.76 Å and 4 Cu at 2.63 to 2.82 Å, where Nb had 4 Se at 2.41 to 2.46 Å and 4 Cu at 2.82 Å. At a charge of −2, with two unpaired electrons and 71% of the atoms' spin on one Cu and four Se, it has 4 Se at 2.40 to 2.52 Å and 4 Cu at 2.62 to 2.85 Å, where Nb had 4 Se at 2.41 to 2.46 Å and 4 Cu at 2.82 Å. At a charge of −1, with three unpaired electrons and 69% of the atoms' spin on one Cu and four Se, it has 4 Se at 2.36 to 2.47 Å and 4 Cu at 2.76 Å, where Nb had 4 Se at 2.41 to 2.46 Å and 4 Cu at 2.82 Å. At a charge of +1, with one unpaired electron and 48% of the atoms' spin on one Se and two Cu, it has 4 Se at 2.31 to 2.41 Å and 4 Cu at 2.44 to 2.86 Å, where Nb had 4 Se at 2.41 to 2.46 Å and 4 Cu at 2.82 Å, and lies 0.5 Å off the site, and one Se atom has moved 1.1 Å off its site, and two Se have formed a bond of 2.55 Å.", "Where Cu has a partly filled d or f shell, its levels are less sure, since its structures and spins come from semilocal functionals, and a hybrid too can misplace such a shell. That near the conduction-band bottom, and at so high a charge, (−2/−3) may not lie in the gap at all, given the error of the correction for the cell's size.", "In r²SCAN another spin lay about as low at a charge of +1, 0 and −1. The hybrid may not have been run with that spin, so such a charge may be more stable than it seems here."], "on_the_method": {"known_error": "This sort of defect wasn't checked systematically, but donors' levels deeper than 0.1 eV were 0.3 eV from measured ones on average, and anion vacancies' 0.5 eV."}}, "run_times": {"this_property": ["Our DFT code, r²SCAN single point, 2 runs (16 atoms): 21 s (24 k-points) and 43 s (120 k-points) on 4 vCPUs (AMD EPYC).", "Our DFT code, r²SCAN single point with band energies (16 atoms, 24 k-points, bands at 50 k-points): 20 s on 16 vCPUs (AMD EPYC).", "Our DFT code, r²SCAN single point with band energies (16 atoms, 24 k-points, bands at 18 k-points): 38 s on 4 vCPUs (AMD EPYC).", "Our DFT code, HSE06 single point with band energies (16 atoms, 36 k-points, bands at 3 k-points): 4.2 min on 16 vCPUs (AMD EPYC).", "Our DFT code, r²SCAN single point with band energies (16 atoms, 48 k-points, bands at 4 k-points): 33 s on 4 vCPUs (Intel Xeon).", "Our DFT code, r²SCAN DFPT Γ-point phonons, permittivity and Born charges with their ground state (16 atoms, 48 k-points, further k-points of its own for the field's response): 1.9 min on 16 vCPUs (AMD EPYC).", "Our DFT code, r²SCAN DFPT Γ-point phonons with their ground state (16 atoms, 162 k-points): 2.4 min on 16 vCPUs (AMD EPYC).", "pydefect, finite-size charge corrections, 53 runs: 2 to 5 s each on 4 vCPUs (AMD EPYC), summing to 2.9 min.", "Its runs, timed or not, include those on the perfect crystal, and the semilocal search for the defect's structures."]}}